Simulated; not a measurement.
{"formula": "AgZn4Al", "space_group": "F-43m", "property": "relaxed structure and formation energy", "method": {"name": "r²SCAN", "program": "dft", "known_error": "On alloys and other crystals with few anions or none in our tests, it missed measured formation enthalpies by 0.05 eV per atom and volumes by 1.5% on average. Its competing phases and elements may have used any of our builds. Put on one zero, their energies agreed within 0.13 meV per atom in nine of ten, but about one magnetic run in fifty ended in another state."}, "notes": ["A learned potential took the relaxation's first steps, and DFT finished it. No distortion of lower symmetry was looked for, except any that an order of spins or orbitals brings, so the crystal may be unstable against one.", "The hull is built from a list of measured and predicted phases of these elements, in the same method. Most of those were relaxed by a learned potential and then loosely by DFT, which in a few left the potential's cell as it was.", "In our tests the cohesive energies of 22 transition metals missed by 0.4 eV per atom on average, and a compound carries its elements' errors in proportion.", "The states at the Fermi level are averaged over about 0.1 eV.", "The formation energy is relative to fcc Ag, hcp Zn and fcc Al.", "Our list of phases has no other structure of this formula, so none was compared."], "values": {"formation_energy_eV_per_atom": 0.053, "energy_above_hull_meV_per_atom": 82, "cohesive_energy_eV_per_atom": 2.0, "band_gap_eV": 0.0, "states_at_fermi_level_per_eV_per_atom": 0.23, "unenhanced_sommerfeld_coefficient_mJ_per_K2_per_mol_of_atoms": 0.54, "density_g_per_cm3": 7.26, "volume_Å3_per_atom": 15.12, "magnetic_order": "none", "dimensions_of_bonding": 3, "is_polar": false, "nearest_neighbours_Å": {"Zn–Zn": 2.52, "Ag–Zn": 2.96, "Zn–Al": 2.96}, "neighbours": {"Ag": "12 Zn at 2.96 Å and 4 Al at 3.09 Å", "Zn": "6 Zn at 2.52 Å, 3 Ag at 2.96 Å and 3 Al at 2.96 Å [icosahedron]", "Al": "12 Zn at 2.96 Å and 4 Ag at 3.09 Å"}, "lowest_mixture_of_other_formulas": [{"formula": "AgZn5", "space_group": "P-62m", "share_of_atoms": 0.667, "formation_energy_eV_per_atom": -0.032, "structure_is_from": "OQMD"}, {"formula": "AgZn2", "space_group": "Fd-3m", "share_of_atoms": 0.167, "formation_energy_eV_per_atom": -0.048, "structure_is_by_analogy": true}, {"formula": "Al", "share_of_atoms": 0.167}], "energy_above_that_mixture_meV_per_atom": 82}, "structure": {"cell": {"a": 7.132}, "sites": [["Ag", "4a", 0, 0, 0], ["Zn", "16e", 0.6251, 0.6251, 0.6251], ["Al", "4c", 0.25, 0.25, 0.25]], "relaxed_in": "r²SCAN", "before_relaxation": {"source": "a calculated one from the Alexandria database", "space_group": "F-43m", "cell": {"a": 7.259}, "sites": [["Ag", "4a", 0, 0, 0], ["Zn", "16e", 0.6252, 0.6252, 0.6252], ["Al", "4c", 0.25, 0.25, 0.25]]}}, "notes_on_the_results": {"notes": ["No lower state came from starting with parallel or opposed spins.", "Its electrons could fill whole bands, but these overlap the next by at least 1.97 eV."]}, "run_times": {"relaxation_and_ground_state": ["The learned potential PET-MAD, first guess at the structure, which DFT may not use (6 atoms): 17 s on 4 vCPUs (AMD EPYC).", "r²SCAN single point, 10 runs: from 4 s (6 atoms, 8×8×8 k-mesh, light settings) to 32 s (12 atoms, 256 k-points, spin-polarised, light settings) on 4 vCPUs (Intel Xeon), summing to 1.8 min.", "r²SCAN relaxation (6 atoms, 432 k-points, 4 steps): 12 s on 4 vCPUs (Intel Xeon).", "r²SCAN single point with band energies (6 atoms, 8×8×8 k-mesh, bands at 96 k-points): 20 s on 4 vCPUs (Intel Xeon).", "Together these used 11 vCPU-minutes."]}}